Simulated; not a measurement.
{"film": "amorphous In₂O₃", "defect": "an oxygen vacancy", "method": "Plane-wave PAW DFT in VASP 6.6.1, with the potentials In_d, Ga_d_GW, Zn, O and H, at 450 eV, in a periodic amorphous cell of about 72 metal atoms, made self-consistent at the one k-point (¼, ¼, ¼). Each run begins with a rough one in PBEsol, which in a charged cell gives a BRMIX warning, as it starts from neutral atoms. Every run is a single point at a structure that r²SCAN relaxed in our DFT code, in a cell that a learned potential had quenched. A defect's structure is a minimum from a search about one site. It needn't be the lowest there, nor its charge the stable one. The cell has one defect for about 100 O, and a uniform background cancels any charge. Its O are matched to the perfect film's by the least movement, which also names any vacant site, and a distance from the defect is from the nearest of that site and its H. r²SCAN and LAK are meta-GGAs, and HSE06 is a screened hybrid. A shift is a core electron's binding energy, as XPS sees it, less its element's mean in the perfect cell. An initial-state shift has no hole, and is that of the depth of r²SCAN's 1s level, for the metals too. A shift with the hole comes from the cost in total energy of taking an electron from one atom's O 1s, In 3d, Ga 2p or Zn 2p shell and out of the cell, while the valence electrons relax, without spin, and the atoms and the other core electrons are held. That cost less the 1s level's depth is set against its mean over eight O, or two atoms of that metal, drawn at random from the perfect cell, and the difference is added to the initial-state shift. A defect's cell is aligned with the perfect one on the levels of the half of the atoms that lie furthest from the defect. The atoms described are any hydroxyl's O, the nearest metal to any H on metal and, where electrons are trapped, the nearby metal or pair of metals whose spheres gain most s electrons in r²SCAN. Beside an H, those must also match the metals that hold the electrons in our DFT code. If that leaves no O or no metal, the most changed one is added, which is that within 4 Å whose 1s level the defect moves most, up or down. In, Ga and Zn count as bonded to O within 2.65, 2.35 and 2.5 Å, and to H within 2.45, 2.2 and 2.25, and H to O within 1.3.", "film's_making": "The film is modelled by 7 cubic, periodic and stoichiometric cells of 180 atoms, with no surface and no hydrogen of their own. A learned potential cooled each from a melt, at 30 K/ps from 1,900 to 700 K, at no pressure. Most compositions were cooled more slowly, but those like this one then tend to crystallise. 5 more of this film's cells were dropped for beginning to crystallise. r²SCAN relaxed the cells to zero pressure, though a cube keeps a shear stress of about 1 GPa, and aged them: it put a vacancy (neutral, and +2) or a proton at each O, or a hydride beside each metal atom, relaxed, undid that and relaxed again, and kept any form that was over 0.04 eV lower with no O–O or metal–metal bond. A wider search can still find lower ones. A sputtered or ALD film isn't made so, and its structure may differ.", "known_errors": "An initial-state shift can have the wrong sign beside a defect: in our first 450 or so defects, r²SCAN's hole added 0.4 to 1.0 eV at a hydroxyl, and took 0.3 to 1.0 eV from a metal with trapped electrons, 0.2 ± 0.1 from a hydride's metal and 0.1 ± 0.2 from an O beside a vacancy. Beside a charged defect that was alone, with no free carriers, the shifts would be roughly 0.2 eV higher for each positive charge and lower for each negative one, which can be 100% of them, and that isn't added. The few drawn atoms leave the zero of the shifts with a hole unsure by about 0.04 eV, or 8% of a shift of 0.5 eV. In five defects' cells, a cutoff of 600 eV or four k-points moved r²SCAN's shifts by at most 0.01 eV, or 2% of their mean size. Between gases, such shifts were within about 5% of those of PySCF with all electrons, though each metal had only two or three gases. No larger cell was tried, and no second code has repeated a film.", "lab_check": "Against hydroxyls' measured O 1s shifts in eight crystalline hydroxides and oxyhydroxides, r²SCAN's were 14% (0.16 eV) off on average, mostly too small, which passes our bar of 25%. LAK's and HSE06's were 12% off. In amorphous InGaZnO₄, ZnGa₂O₄ and ZnAl₂O₄, seven separations of O 1s from a metal's line, less the same in that metal's own oxide, were 92% (0.23 eV) off in r²SCAN, which misses that bar, though the sources themselves scatter by 0.1 to 0.3 eV. The shifts of metal–metal bonds in GaSe and InSe had the right sign and were 33% too small, but are too few for a test. No shift at a vacancy or a hydride was checked.", "series": "XPS shifts: oxygen vacancies in amorphous In₂O₃", "cell": {"name": "cell 6, site 78", "atoms_with_no_defect": "In72 O108", "side_Å": 13.45, "film's_density_g/cm³": 6.77}, "charge": "+2", "metals_about_the_vacant_site_in_the_perfect_film": "In3", "atoms_within_4_Å_of_the_defect_or_described_below,_by_their_numbers_in_this_cell,_xyz_in_Å": "the vacant site: 0.00 0.00 0.00; In 33: 1.18 -0.18 1.91; In 35: 0.93 1.80 -1.02; O 122: -0.02 -1.92 1.48; O 107: 2.14 1.21 0.60; In 54: -2.26 0.17 -1.26; O 133: -0.95 1.83 -1.67; O 87: 1.67 0.19 -2.36; In 58: -1.21 -2.78 -0.06; O 173: -2.69 1.31 0.55; O 96: -2.72 -1.39 0.12; O 108: -1.15 -1.06 -2.63; O 85: 0.78 -2.86 -0.95; O 131: 0.58 1.61 2.77; O 139: -0.03 3.22 0.61; In 37: 2.36 -1.72 -1.92; In 44: -1.58 2.57 1.87; O 160: 2.79 -1.51 1.95; In 7: -3.21 -0.19 1.93; O 150: -1.87 0.90 3.25; In 41: 1.85 -3.29 1.08", "about_this_form": ["The film doesn't go back once this defect is undone, so its changes include a lasting rearrangement."], "atoms": [{"line": "O 1s of atom 107", "is": "the most changed O within 4 Å", "neighbours_(and_how_many_O_each_metal_has)": "In at 2.11 Å (5 O), In at 2.14 Å (5 O), In at 2.33 Å (6 O), In at 2.39 Å (6 O)", "from_the_defect_Å": 2.53, "in_the_perfect_film": "In at 2.20 Å (6 O), In at 2.21 Å (6 O), In at 2.23 Å (6 O), In at 2.31 Å (6 O)", "moved_from_there_Å": 0.38, "initial-state_shift_in_r²SCAN_eV": 0.32, "of_which_the_change_from_the_perfect_film_eV": 0.55, "shift_with_the_hole_eV": {"r²SCAN": 0.18, "LAK": 0.21, "HSE06": 0.19}}, {"line": "In 3d of atom 35", "is": "the most changed metal within 4 Å", "neighbours": "O at 1.99, 2.08, 2.11, 2.23 and 2.36 Å; nearest metal In at 3.24 Å", "from_the_defect_Å": 2.27, "in_the_perfect_film": "O at 2.07, 2.14, 2.15, 2.23, 2.23 and 2.34 Å; nearest metal In at 3.15 Å", "moved_from_there_Å": 0.21, "initial-state_shift_in_r²SCAN_eV": 0.19, "of_which_the_change_from_the_perfect_film_eV": 0.51, "shift_with_the_hole_eV": {"r²SCAN": 0.16, "LAK": 0.15, "HSE06": 0.18}}], "other_atoms_within_4_Å": {"columns": "the atom (and its neighbours), its distance from the defect in Å, its initial-state shift in r²SCAN, and the change in that from the perfect film, in eV", "rows": ["In 33 (5 O, was 6 O) 2.25 0.64 0.41", "O 122 (In4) 2.43 0.56 0.29", "In 54 (6 O) 2.59 -0.12 0.27", "O 133 (In3, was In4) 2.66 -0.37 0.26", "O 87 (In4) 2.90 0.34 0.00", "In 58 (5 O) 3.03 0.17 -0.03", "O 173 (In4) 3.04 -0.19 -0.03", "O 96 (In4) 3.06 0.05 0.05", "O 108 (In3) 3.06 0.04 0.16", "O 85 (In4) 3.12 0.28 -0.02", "O 131 (In4) 3.26 0.04 0.20", "O 139 (In4) 3.28 0.05 0.29", "In 37 (5 O) 3.50 0.40 -0.10", "In 44 (6 O) 3.56 0.14 0.06", "O 160 (In4) 3.73 0.34 -0.20", "In 7 (5 O, was 6 O) 3.75 0.10 0.08", "O 150 (In4) 3.86 -0.21 0.05", "In 41 (7 O, was 6 O) 3.93 0.33 0.01"]}, "initial-state_shifts_in_r²SCAN_of_the_cell's_107_O": {"mean_change_from_the_perfect_film_of_the_12_within_4_Å_eV": 0.13, "greatest_eV": {"here": 0.75, "at_the_same_sites_in_the_perfect_film": 0.74}, "number_over_+0.8_eV": {"here": 0, "at_the_same_sites_in_the_perfect_film": 0}}, "rough_addition_to_the_shifts_beside_the_defect_if_it_were_alone,_with_no_background_or_free_carriers,_as_a_point_charge_in_the_film's_calculated_static_permittivity_eV": 0.31, "mean_seconds_for_one_hole_on_16_vCPUs,_with_the_last_two_starting_from_r²SCAN's_orbitals": {"the start in PBEsol": 296, "r²SCAN": 440, "LAK": 640, "HSE06": 2585}, "run_times": ["r²SCAN ground state, with core levels and field gradients, in VASP, 2 runs (179 to 180 atoms): 550 to 658 s each on 16 vCPUs (AMD EPYC, Intel Xeon).", "single points with a core hole in r²SCAN, then LAK, then HSE06, in VASP, 2 runs (179 atoms): 3,877 to 4,052 s each on 16 vCPUs (AMD EPYC).", "LAK ground state, with core levels and field gradients, in VASP (179 atoms): 814 s on 16 vCPUs (AMD EPYC).", "HSE06 ground state, with core levels and field gradients, in VASP (179 atoms): 2,279 s on 16 vCPUs (Intel Xeon)."]}